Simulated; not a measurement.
{"film": "CoSi2", "face": "CoSi₂(110)", "precursor": "Co(Me-amd)2", "co_reactants": ["SiH2Cl2"], "abbreviations": {"HMe-amd": "N,N'-dimethylacetamidine, C4H10N2", "Me-amd": "N,N'-dimethylacetamidinate, C4H9N2"}, "about": "A calculated cycle of thermal atomic layer deposition (ALD), in growth on one face of the film itself, so it says nothing of nucleation on another material. Its values are calculated, and use a measurement only where they say so. The precursor and the process may never have been tried, and volatility wasn't calculated. * marks an adsorbed species, (g) a gas and (s) a solid. Formulas show which atoms are joined, and no multiple bonds.", "caveat": "In rev-vdW-DF2's tests of this slab with Cl, CO and an adatom, a finer k-mesh than the energies' moved an energy of adsorption by up to 0.03 eV (1.8%), a wider cell (where the site was the same) by 0.02 eV (1.3%), and more held layers by 0.03 eV (1.8%), where the percentages are of those energies' mean size.", "series": ["Thermal ALD on CoSi₂(110) with SiH2Cl2, in which the metal's precursor changes", "Thermal ALD on CoSi₂(110) from Co(Me-amd)2, in which the co-reactant changes", "Thermal ALD from Co(Me-amd)2 and SiH2Cl2, in which the film or its face changes"], "conditions": "Co(Me-amd)2 at 10 Pa for 2 s, then SiH2Cl2 at 100 Pa for 10 s, each followed by 5 s in vacuum.", "method": {"slab": "The slab was cut from the crystal at rev-vdW-DF2's lattice (a = 5.349 Å), and is 7.6 Å thick, with its lowest 60% of atoms held and Co and Si outermost. In rev-vdW-DF2 its surface energy is 16% above that of the lowest face that was tried, (111), at chemical potentials midway between those of the film's equilibria with its two neighbouring solids.", "dft": "Plane-wave PAW DFT in our DFT code. Each adsorbed fragment and each step was calculated alone on a slab about 11 to 14 Å wide. Learned potentials proposed poses and paths, and rev-vdW-DF2 gave the structures and the adsorbates' harmonic vibrations. r²SCAN+rVV10, optB88-vdW and RPBE are single points on those. optB88-vdW is close kin to rev-vdW-DF2, so their agreement shows little. RPBE has no dispersion, and can leave a molecule unbound on those structures, which acts as a false barrier to its landing, so its kinetics means little for bulky precursors.", "network": "The steps were listed by rule: the loss of each ligand, the scissions of small fragments, chosen transfers of H and of ligands, and the ways to volatile products. A step outside that list may be faster. A metal complex or silane that any of our cycles doses is taken only in the pose in which it lands, even where a step makes it on the face. Some have a form that is lower by 0.2 to about 2 eV, so such a step can be far too slow. A larger ligand breaks down only by the one or two routes that a rough search with the learned potential PET-MAD found easiest, and takes H in one order. That choice matters: for one Ru precursor, adding other cycles' carbon fragments cut the growth 7 to 600 times, and the precursor's own deposition thousands of times.", "rates": "Harmonic transition-state theory, on the adsorbates' own modes less a saddle's lowest, with those under 50 cm⁻¹ raised to that, and ideal gases with their full entropy. There's no tunnelling, and equivalent paths count once. Diffusion and a molecule's landing in its adsorbed state are assumed to have no barrier. An atom joins or leaves a solid, with no barrier, as a bare adatom. On a flat face a lone one usually lies well above the solid, so the last ligand may leave more easily at a real step or island. A metal atom can also do so with one of the face's O, as at a kink, and in a further run with one halogen. Either can give etching, which may or may not be real. Where DFT's layers of a compound film's own elements, or of Al or Zn, gather into islands, atoms also pass straight between those and the solids, which can speed etching as well as growth, though a step's values are a lone adatom's. Other atoms first have to leave theirs.", "simulation": "Our own mean-field rate equations, with 15 sites a nm² and nothing fitted to measurements, ran from the clean face for up to 100 cycles. Residues can go on building up for thousands, so even a growth that isn't marked as still changing may later fall, or stop. By-products never return, one with a metal, Si or B but no C or H leaves no faster than its vapour pressure in that functional allows (where it isn't also a reactant, and the calculated solids and 100 Pa of O2 can make it up; RPBE's is often many powers of ten above the others', and can give false etching), and the face keeps its structure. In a cycle, residues stay on top and block the face, and a solid that their chemical potentials favour is only noted. The precursor was also run by itself, on the steps that all its cycles on this face share, and once more with its metal's carbides, nitrides, oxides and phosphides free to grow and one atomic layer of the film within reach. Any carbon of its own can also become graphite, with no barrier, in a third such run, and in no other. In those three its own O, and its N except on a nitride, are crowded as its other fragments are. No other solid has a surface of its own, so the model can miss the growth of an oxide that ends a real window. The cycles ended sooner only where they repeated exactly, or were very slow to integrate. Any others are marked as still changing if their deposit varied by over 5% plus 0.005 atoms a nm² in the last 30, unless they swing. A swing's mean can depend on the time steps. The metal and each calculated compound of the film's two elements can grow, with no barrier to nucleation or to mixing, though a bare metal atom reaches a compound only through its pure solid, and one atomic layer of the earlier film can react in each cycle, or in the whole of a reactant's run by itself. Many windows rest on that depth. Si or B that nothing takes up stays adsorbed, so its dose limits itself by assumption. Bare foreign adatoms that are under 1e-20 a site name no solid, unless the face also holds islands of them, or bare carbon chains.", "crowding": "A fragment's binding weakens as in DFT's layers of it, or of one with the same two or more atoms other than H, and steeply beyond the densest, which a small cell can make too sharp for a large ligand. Any other, and NH3, is raised by the layer's spreading pressure times its van der Waals footprint, and if it's volatile by at most its binding. Any attraction in DFT's layers is left out, unless single atoms gather into islands. A gas with a calculated vapour pressure counts as volatile above 1e-4 Pa, a sharp switch that can itself start or stop the growth. Only this cycle's own layers lend their curves, so another cycle on this face may crowd the same fragment differently. A molecule that may lie on top of the layer takes almost no room, so one that evaporates slowly can pile up past a layer. A metal complex's saddle is raised as its reactants are, and any other by the mean of its two sides. There are no hydrogen bonds between unlike species, so NH3 and H2O are hindered too much. In 5678 of our rev-vdW-DF2 calculations of a fragment or a saddle in a layer of another, made after this rule was chosen, the mean rise was 0.52 eV, and 0.80 eV by this rule, whose mean error was 0.50 eV (77% of the rises' mean size). 40% of those layers were of O, CO, Cl or F, and 75% on pure metals. A full layer can jam, since a step's products need their whole size in it, which can give a false lack of growth. Growth can be very sensitive to those sizes: making one residue 7% smaller cut one cycle's a hundredfold, and giving fragments that differ only in H their own sizes, in place of one, moved some onsets by over 200 K, in several functionals alike. The model also assumes that H crowds only H, that bare metal atoms crowd only each other, that a co-reactant's own O, N, halogen, Si, B, Al or Zn species crowd only each other (but for O beside a halide or oxide precursor), and that all the rest crowd each other. In DFT's layers those groups do crowd each other. The assumption stands in for a real layer's defects and for reactions on top of it, so the groups' amounts can add up to more than a real face holds. One further run has a single group. Where a layer was calculated in two cells, and its lone fragment binds more strongly in the wider one than in the narrower, that gain is left out, as is any smaller repulsion."}, "checks_against_measurements": ["This model missed our pass mark against published processes (70% of each outcome right, and temperatures within 50 K, better than guessing their median and 75% in order). So did an earlier version, whose cases guided its changes. It ran at its own doses, on flat faces, and is fitted to no case, but wasn't built blind to any. Growth counted, self-limited or not, at any temperature that the paper tried, unless one foreign solid stayed favoured. The figures are rev-vdW-DF2's. Its new cases are too few for a pass. Of 6 processes that grew the metal, it grew it in 3, but all of those are just old cases with one more dose. In 6 that grew an oxide or a nitride, it grew no metal, but nothing else either. For 7 precursors, its temperatures of decomposition were a mean 219 K from the published ones (42% of the absolute temperature; +162 K with its sign), or 120 K (23%; +40 K) if their carbon can become graphite, against 85 K for guessing their median. Many of the published ones are only upper bounds, and one is disputed. On the old cases, which are no test of the changes, it grew the metal in 19 of the 24 that did (RPBE in 4, and rev-vdW-DF2 in 2 if every adsorbate crowds every other), and wrongly in 3 of the 11 that didn't. It was off by 78 K (16%; +58 K) in 18 lowest reported temperatures of growth, against 47 K for guessing, and by 267 K (50%; +255 K) in 8 of decomposition, or 126 K (24%; +37 K) with graphite, against 86 K. Temperatures outside 50 to 650 °C count as those ends, and without graphite 9 of the 15 precursors didn't decompose below 650 °C. Most of the processes that grew the metal burn the ligands of Ru, Rh or Ir, and none confirms the model's growth from a chloride, or of a silicide or an aluminide.", "The model also missed our pass mark on published processes for Co, Cu, Ni, Pt, W and four nitrides, with no silicide or aluminide among them. They were listed beforehand, but the model was then changed after runs on closely related cycles, and a few weren't calculated. In rev-vdW-DF2 it grew the metal in 13 of 15 that did (7 if every adsorbate crowds every other, and 4 in RPBE), though two of those were only a Cu precursor's own decomposition. The count stayed at 13 until more of nitrogen's steps were added, which made it 14, but that came after these results had been seen, so the gain is no test. It grew the metal in just 2 of 12 more that had been set aside as poorer tests. It grew a conducting nitride in 2 of 10 that did, and only from 450 °C. Of 28 that gave an oxide, another nitride or nothing, it wrongly grew the conductor in 11 (4 with that crowding), and nothing in 14. With O₂ or O₃ as the only co-reactant, all 12 processes of Co, Cu, Ni and W really gave oxides, but it gave the metal in 7. It was off by a mean 122 K (23% of the absolute temperature; +89 K with its sign) in 11 lowest reported temperatures of growth, most of all on the nitrides, against 79 K for guessing their median. In 11 temperatures of decomposition, many only bounds and none on Cu or Ni, it was off by 264 K (51%; +264 K), or 135 K (26%; +84 K) with graphite, against 66 K. Those figures count as 650 °C the 2 that didn't grow below that, and the 7 that didn't decompose (1 with graphite).", "Against the tabulated enthalpies of 26 whole reactions of 12 precursors (halides, carbonyls and RuO₄), for each molecule of precursor, the mean absolute error was 1.57 eV (47% of the mean size) in rev-vdW-DF2, 1.59 (47%) in r²SCAN+rVV10, 1.94 (57%) in optB88-vdW and 1.76 (52%) in RPBE. Every one was too far uphill in every method, so the methods' spread doesn't show this error. VASP repeated three of them in all but RPBE, and was a further 0.05 to 0.36 eV uphill (2% to 13% of the error). In rev-vdW-DF2, 93 differences between them of over 0.3 eV (5.1 on average) were 15% off, and 95% had the right sign. So rev-vdW-DF2 missed our pass mark (0.5 eV and 15%). For 3 that burn two precursors' ligands, the mean absolute error was 5.53 eV (8.9% of the mean size) in rev-vdW-DF2, 4.46 (7.1%) in r²SCAN+rVV10, 5.67 (9.1%) in optB88-vdW and 4.88 (7.8%) in RPBE. So rev-vdW-DF2 missed our pass mark (the same).", "Against 15 barriers of small molecules on Ru, Rh, Ir and NiAl, derived from measurements (three are those of functionals that match molecular beams, one of them RPBE), the mean absolute error was 0.41 eV (46% of the mean size) in rev-vdW-DF2, 0.50 (55%) in r²SCAN+rVV10, 0.35 (39%) in optB88-vdW and 0.16 (18%) in RPBE. On average rev-vdW-DF2 put the 7 from the gas 0.56 eV (77%) too low, the 5 splittings on the surface 0.29 eV (31%) too low and the 3 recombinations 0.28 eV (22%) too high. In rev-vdW-DF2, 29 differences between them of over 0.2 eV (0.87 on average) were 58% off, and 86% had the right sign. So rev-vdW-DF2 missed our pass mark (0.2 eV and 25%, with differences under 50% off and 85% right in sign). RPBE met it. Trends between faces are barely tested. No measured case had a halogen, a precursor or a large ligand, or was on Mo or a silicide.", "Against 9 binding energies of H, O and small molecules on Ru, Rh and Ir, derived from measurements, the mean absolute error was 0.33 eV (29% of the mean size) in rev-vdW-DF2, 0.49 (43%) in r²SCAN+rVV10, 0.33 (29%) in optB88-vdW and 0.29 (25%) in RPBE. In rev-vdW-DF2, all of them were too strong. RPBE's error is mostly that of NH₃ and two alkanes, which it binds too weakly or not at all. In rev-vdW-DF2, 7 differences between them of over 0.2 eV (0.61 on average) were 25% off, and 100% had the right sign. So rev-vdW-DF2 missed our pass mark (0.2 eV and 25%, with differences under 50% off and 85% right in sign). Trends between faces are barely tested. No measured case had a halogen, a precursor or a large ligand, or was on Mo or a compound."], "this_network": {"fragments": 84, "steps": {"with a saddle": 123, "with no saddle on their lowest proposed path": 1, "dropped, since a fragment of theirs falls apart by itself": 2}, "layers": 18}, "how_steps_are_given": "Each functional's list is the reaction energy and the barrier (electronic, in eV), and log10 of the rate constant per second at 200, 300 and 400 °C. All are for the bare face, and count from reactants that lie apart, so crowding changes them. A rate is the constant times each reactant's coverage, and a landing's is for one site at its dose's pressure. The bonds and the prefactor are rev-vdW-DF2's, and the prefactor goes with the electronic barrier at 300 °C. The lists of fastest steps rank only scissions, chosen transfers and desorption, and not additions or most other reverse steps, which may be faster.", "cycle": {"simulation": "rev-vdW-DF2's at 325 °C", "outcome": "self-limited growth, with solid C favoured", "its last cycle's balance for each Co atom, to two figures, without traces but with side reactions, which an endless supply of gas can make huge": "Co(Me-amd)2(g) + 2300 SiH2Cl2(g) → 0.96 CoSi2(s) + 0.037 CoSi(s) + 3.4 SiHCl3(g) + 0.15 CH3CHNCH3(g) + 2300 SiCl2(g) + 1.8 C2H2(g) + 3.9 HCN(g) + 2300 H2(g) + 0.52 HCl(g)", "route": "One closed route along that cycle's net flows, for one unit of CoSi2. Others run beside it, so its net reaction needn't be the balance.", "net": {"reaction": "Co(Me-amd)2(g) + 6 SiH2Cl2(g) → CoSi2(s) + 4 SiHCl3(g) + 2 C2H2(g) + 4 HCN(g) + 9 H2(g)", "electronic energy, and free energy at 200, 300 and 400 °C with each gas at 1 bar, in eV": {"rev-vdW-DF2": [9.28, 0.33, -1.18, -2.72], "r²SCAN+rVV10": [10.53, 1.58, 0.07, -1.46], "optB88-vdW": [9.3, 0.35, -1.16, -2.7], "RPBE": [8.36, -0.59, -2.1, -3.64]}, "agreement": "The functionals disagree on the sign at 300 °C, where they differ by up to 2.17 eV, or 192% of its mean size.", "by_other_methods": {"about": "Enthalpy at 298 K, partly from measurement. The gases and the solid's free atoms are in each method, in Gaussians, with rev-vdW-DF2's vibrations. The atoms condense by their elements' measured enthalpies of sublimation (CRC Handbook, 2000), and a compound forms from its elements in rev-vdW-DF2. It has no spin–orbit coupling, whose lowering of a heavy atom would put deposition further downhill. No rate or simulation uses it. Against the tabulated enthalpies of 12 reductions of gaseous halides and oxides by H₂, the mean absolute error was 0.46 eV (20% of the mean size) in ωB97M-V, 0.55 (23%) in ωB97M(2) and 0.35 (15%) in CCSD(T). So ωB97M-V missed our pass mark (0.5 eV and 15%). On the 26 reactions by which the slabs' methods were checked, the mean absolute error was 0.72 eV (21% of the mean size) in ωB97M-V, 0.85 (25%) in ωB97M(2) and 0.32 (9.4%) in CCSD(T). On the 3 that burn ligands, the mean absolute error was 1.68 eV (2.7% of the mean size) in ωB97M-V, 1.68 (2.7%) in ωB97M(2) and 0.32 (2.1%) in CCSD(T) (on the 1 that gave a value). No scored case had Rh or Ir. The double hybrid ωB97M(2) can break down on Ni and Co complexes: it gives 4.0 eV for Ni(CO)4 → Ni + 4 CO, over twice CCSD(T)'s 1.9. No scored case had Co.", "enthalpy_at_25_°C_eV": {"ωB97M-V": 7.43, "ωB97M(2)": 7.18}}}, "doses": [{"dose": "Co(Me-amd)2", "sum": "CoSi2(s) + Co(Me-amd)2(g) → 2 CoSi(s) + C2H2(g) + 2 CHCN* + 2 HCN(g) + 6 H2(g)", "steps": [{"step": "Co(Me-amd)2(g) → Co(Me-amd)2*", "rev-vdW-DF2": [-3.51, 0.0, 3.7, 3.7, 3.7], "r²SCAN+rVV10": [-3.77, 0.0, 3.7, 3.7, 3.7], "optB88-vdW": [-3.5, 0.0, 3.7, 3.7, 3.7], "RPBE": [-0.51, 0.0, -3.4, -4.2, -4.7]}, {"step": "Co(Me-amd)2* → Co(Me-amd)* + Me-amd*", "note": "Its top is the highest of several saddles.", "rev-vdW-DF2": [-2.48, 0.5, 7.1, 8.0, 8.7], "r²SCAN+rVV10": [-2.49, 0.63, 5.7, 6.9, 7.7], "optB88-vdW": [-2.38, 0.57, 6.4, 7.4, 8.2], "RPBE": [-3.14, 0.63, 5.7, 6.8, 7.7], "bonds_at_the_saddle": "Co–N 1.96 Å", "log10_prefactor": 12.4}, {"step": "Co(Me-amd)* → Co(CH3NC(CH3)NCH2)* + H*", "rev-vdW-DF2": [0.05, 0.8, 5.6, 6.9, 7.8], "r²SCAN+rVV10": [-0.08, 0.77, 6.0, 7.2, 8.0], "optB88-vdW": [0.08, 0.88, 4.8, 6.2, 7.2], "RPBE": [0.21, 0.88, 4.9, 6.3, 7.2], "bonds_at_the_saddle": "C–H 1.61 Å", "log10_prefactor": 14.0}, {"step": "Co(CH3NC(CH3)NCH2)* → Co* + CH3NC(CH3)NCH2*", "rev-vdW-DF2": [-0.69, 0.28, 10.5, 11.0, 11.3], "r²SCAN+rVV10": [-0.72, 0.27, 10.6, 11.0, 11.4], "optB88-vdW": [-0.71, 0.34, 9.9, 10.5, 10.9], "RPBE": [-0.81, 0.23, 11.0, 11.4, 11.7], "bonds_at_the_saddle": "Co–C 2.19 Å", "log10_prefactor": 13.4}, {"step": "CH3NC(CH3)NCH2* → CH3NC(CH3)NCH* + H*", "rev-vdW-DF2": [0.51, 0.9, 5.1, 6.5, 7.5], "r²SCAN+rVV10": [0.47, 0.87, 5.4, 6.8, 7.7], "optB88-vdW": [0.52, 0.99, 4.2, 5.7, 6.9], "RPBE": [0.68, 1.03, 3.7, 5.4, 6.6], "bonds_at_the_saddle": "C–H 1.69 Å", "log10_prefactor": 14.4}, {"step": "Me-amd* → CH3CNCH3* + CH3N*", "rev-vdW-DF2": [-0.64, 0.71, 5.5, 6.7, 7.5], "r²SCAN+rVV10": [-0.71, 0.72, 5.4, 6.6, 7.4], "optB88-vdW": [-0.73, 0.75, 5.1, 6.4, 7.3], "RPBE": [-0.65, 1.02, 2.2, 4.0, 5.2], "bonds_at_the_saddle": "C–N 1.80 Å", "log10_prefactor": 12.9}, {"step": "CH3NC(CH3)NCH* → CH3CNCH* + CH3N*", "rev-vdW-DF2": [-0.24, 0.86, 4.4, 5.9, 6.9], "r²SCAN+rVV10": [-0.44, 0.81, 4.9, 6.3, 7.3], "optB88-vdW": [-0.2, 0.95, 3.5, 5.1, 6.3], "RPBE": [-0.31, 1.11, 1.7, 3.7, 5.0], "bonds_at_the_saddle": "C–N 2.01 Å", "log10_prefactor": 13.5}, {"step": "CH3CNCH3* → CH3CNCH2* + H*", "rev-vdW-DF2": [0.4, 1.13, 1.8, 3.7, 5.0], "r²SCAN+rVV10": [0.26, 1.1, 2.1, 3.9, 5.2], "optB88-vdW": [0.48, 1.23, 0.7, 2.8, 4.2], "RPBE": [0.57, 1.31, -0.2, 2.0, 3.6], "bonds_at_the_saddle": "C–H 1.58 Å", "log10_prefactor": 13.6}, {"step": "CH3CNCH2* → CH3CNCH* + H*", "rev-vdW-DF2": [0.36, 0.89, 5.0, 6.4, 7.5], "r²SCAN+rVV10": [0.16, 0.89, 5.0, 6.5, 7.5], "optB88-vdW": [1.0, 3.9, 5.5, 6.6], "RPBE": [0.4, 1.08, 3.0, 4.8, 6.1], "bonds_at_the_saddle": "C–H 1.71 Å", "log10_prefactor": 14.3}, {"step": "CH3CNCH* → CH2CNCH* + H*", "times": "2", "rev-vdW-DF2": [0.28, 0.63, 7.3, 8.2, 8.9], "r²SCAN+rVV10": [0.24, 0.66, 7.0, 8.0, 8.7], "optB88-vdW": [0.33, 0.74, 6.1, 7.3, 8.1], "RPBE": [0.56, 0.92, 4.2, 5.7, 6.7], "bonds_at_the_saddle": "C–H 1.58 Å", "log10_prefactor": 13.8}, {"step": "CH2CNCH* → CH2CN* + CH*", "times": "2", "rev-vdW-DF2": [-0.04, 1.17, 1.3, 3.4, 4.9], "r²SCAN+rVV10": [-0.05, 1.26, 0.4, 2.6, 4.2], "optB88-vdW": [-0.16, 1.05, 2.5, 4.4, 5.8], "RPBE": [-0.16, 1.05, 2.5, 4.4, 5.8], "bonds_at_the_saddle": "C–N 2.25 Å", "log10_prefactor": 13.7}, {"step": "CH2CN* → CHCN* + H*", "times": "2", "rev-vdW-DF2": [0.22, 0.67, 7.5, 8.5, 9.2], "r²SCAN+rVV10": [-0.17, 0.48, 9.5, 10.2, 10.7], "optB88-vdW": [0.36, 0.86, 5.5, 6.8, 7.8], "RPBE": [0.29, 0.81, 6.0, 7.3, 8.2], "bonds_at_the_saddle": "C–H 1.75 Å", "log10_prefactor": 14.4}, {"step": "CH3N* → CH2N* + H*", "times": "2", "rev-vdW-DF2": [0.74, 1.23, 0.5, 2.5, 3.9], "r²SCAN+rVV10": [0.7, 1.28, -0.1, 2.0, 3.5], "optB88-vdW": [0.77, 1.26, 0.1, 2.2, 3.6], "RPBE": [0.79, 1.41, -1.4, 0.9, 2.5], "bonds_at_the_saddle": "C–H 1.68 Å", "log10_prefactor": 13.3}, {"step": "CH2N* → HCN* + H*", "times": "2", "rev-vdW-DF2": [0.41, 1.13, 2.2, 4.1, 5.4], "r²SCAN+rVV10": [0.16, 1.13, 2.2, 4.1, 5.4], "optB88-vdW": [0.5, 1.18, 1.7, 3.6, 5.0], "RPBE": [0.56, 1.18, 1.7, 3.7, 5.0], "bonds_at_the_saddle": "C–H 1.62 Å", "log10_prefactor": 14.1}, {"step": "HCN* → HCN(g)", "times": "2", "rev-vdW-DF2": [1.46, 1.46, 2.2, 4.8, 6.6], "r²SCAN+rVV10": [1.75, 1.75, -0.9, 2.2, 4.4], "optB88-vdW": [1.39, 1.39, 3.0, 5.4, 7.1], "RPBE": [0.78, 0.78, 9.4, 10.7, 11.7], "log10_prefactor": 17.6}, {"step": "Co* → Co(s)", "reaction_energy_eV": {"rev-vdW-DF2": 1.18, "r²SCAN+rVV10": 1.08, "optB88-vdW": 1.07, "RPBE": 1.26}}, {"step": "CH* + H* → CH2*", "rev-vdW-DF2": [-0.41, 0.88, 4.1, 5.7, 6.9], "r²SCAN+rVV10": [-0.22, 1.2, 0.8, 3.0, 4.6], "optB88-vdW": [-0.49, 0.8, 5.0, 6.5, 7.5], "RPBE": [-0.45, 0.85, 4.4, 6.0, 7.1], "bonds_at_the_saddle": "C–H 1.68 Å", "log10_prefactor": 13.5}, {"step": "CH2* + CH* → CH2CH*", "rev-vdW-DF2": [0.04, 1.2, 0.1, 2.3, 3.9], "r²SCAN+rVV10": [0.27, 1.44, -2.5, 0.2, 2.1], "optB88-vdW": [0.04, 1.18, 0.2, 2.5, 4.0], "RPBE": [0.04, 1.23, -0.3, 2.0, 3.6], "bonds_at_the_saddle": "C–C 2.06 Å", "log10_prefactor": 12.9}, {"step": "CH2CH* → C2H2* + H*", "rev-vdW-DF2": [0.11, 0.73, 6.2, 7.4, 8.2], "r²SCAN+rVV10": [-0.11, 0.63, 7.3, 8.2, 8.9], "optB88-vdW": [0.18, 0.81, 5.3, 6.6, 7.5], "RPBE": [0.22, 0.8, 5.4, 6.7, 7.6], "bonds_at_the_saddle": "C–H 1.45 Å", "log10_prefactor": 13.8}, {"step": "C2H2* → C2H2(g)", "rev-vdW-DF2": [2.65, 2.65, -10.1, -5.3, -2.0], "r²SCAN+rVV10": [3.03, 3.03, -14.1, -8.6, -4.8], "optB88-vdW": [2.56, 2.56, -9.1, -4.5, -1.3], "RPBE": [2.01, 2.01, -3.2, 0.3, 2.8], "log10_prefactor": 18.0}, {"step": "2 H* → H2*", "times": "6", "rev-vdW-DF2": [0.13, 0.34, 10.7, 11.4, 11.8], "r²SCAN+rVV10": [0.29, 0.49, 9.2, 10.1, 10.7], "optB88-vdW": [0.09, 0.34, 10.7, 11.4, 11.8], "RPBE": [0.07, 0.31, 11.1, 11.7, 12.1], "bonds_at_the_saddle": "H–H 1.38 Å", "log10_prefactor": 14.4}, {"step": "H2* → H2(g)", "times": "6", "rev-vdW-DF2": [0.39, 0.39, 11.3, 11.8, 12.2], "r²SCAN+rVV10": [0.52, 0.52, 9.9, 10.7, 11.2], "optB88-vdW": [0.36, 0.36, 11.6, 12.1, 12.4], "RPBE": [0.22, 0.22, 13.0, 13.1, 13.1], "log10_prefactor": 15.3}, {"step": "CoSi2(s) → CoSi(s) + Si*", "times": "2", "reaction_energy_eV": {"rev-vdW-DF2": 0.18, "r²SCAN+rVV10": 0.16, "optB88-vdW": 0.19, "RPBE": 0.08}}, {"step": "1/2 Co(s) + Si* → 1/2 CoSi2(s)", "times": "2", "reaction_energy_eV": {"rev-vdW-DF2": -0.68, "r²SCAN+rVV10": -0.55, "optB88-vdW": -0.61, "RPBE": -0.56}}]}, {"dose": "SiH2Cl2", "sum": "2 CoSi(s) + 6 SiH2Cl2(g) + 2 CHCN* → 2 CoSi2(s) + 4 SiHCl3(g) + C2H2(g) + 2 HCN(g) + 3 H2(g)", "steps": [{"step": "SiH2Cl2(g) → SiH2Cl2*", "times": "6", "rev-vdW-DF2": [0.0, 4.9, 4.9, 4.8], "r²SCAN+rVV10": [-0.48, 0.0, 4.9, 4.9, 4.8], "optB88-vdW": [-0.5, 0.0, 4.9, 4.9, 4.8], "RPBE": [0.17, 0.17, -0.5, 0.0, 0.5]}, {"step": "SiH2Cl2* → SiHCl2* + H*, with no saddle by assumption", "times": "6", "note": "Many starts of SiH2Cl2* fell apart as they relaxed on the learned potential PET-MAD, so the simulation lets it split and rejoin with no saddle, beside any path that has one. DFT didn't test that.", "reaction_energy_eV": {"rev-vdW-DF2": -0.88, "r²SCAN+rVV10": -1.17, "optB88-vdW": -0.73, "RPBE": -0.7}}, {"step": "SiHCl2* → SiHCl* + Cl*", "times": "2", "rev-vdW-DF2": [-0.01, 0.28, 9.8, 10.4, 10.7], "r²SCAN+rVV10": [-0.05, 0.35, 9.1, 9.8, 10.2], "optB88-vdW": [-0.01, 0.28, 9.8, 10.4, 10.7], "RPBE": [0.09, 0.4, 8.6, 9.3, 9.9], "bonds_at_the_saddle": "Si–Cl 2.73 Å", "log10_prefactor": 12.8}, {"step": "SiHCl2* → SiCl2* + H*", "times": "4", "rev-vdW-DF2": [0.01, 0.06, 13.0, 13.0, 13.1], "r²SCAN+rVV10": [-0.03, 0.03, 13.0, 13.1, 13.1], "optB88-vdW": [0.02, 0.09, 12.7, 12.8, 12.9], "RPBE": [0.06, 0.09, 12.6, 12.8, 12.9], "bonds_at_the_saddle": "Si–H 2.21 Å", "log10_prefactor": 13.6}, {"step": "CHCN* → CN* + CH*", "times": "2", "rev-vdW-DF2": [0.31, 1.22, 0.4, 2.6, 4.1], "r²SCAN+rVV10": [0.13, 1.36, -1.1, 1.3, 3.1], "optB88-vdW": [0.3, 1.19, 0.7, 2.8, 4.3], "RPBE": [0.24, 1.2, 0.6, 2.7, 4.3], "bonds_at_the_saddle": "C–C 2.38 Å", "log10_prefactor": 13.3}, {"step": "SiHCl* → SiCl* + H*", "times": "2", "rev-vdW-DF2": [-0.46, 0.03, 13.0, 13.0, 13.0], "r²SCAN+rVV10": [-0.69, 0.0, 13.0, 13.1, 13.1], "optB88-vdW": [-0.3, 0.14, 11.8, 12.0, 12.2], "RPBE": [-0.51, 0.0, 13.0, 13.1, 13.1], "bonds_at_the_saddle": "Si–H 2.16 Å", "log10_prefactor": 13.3}, {"step": "SiCl* → Cl* + Si*", "times": "2", "rev-vdW-DF2": [0.95, 2.8, 4.5, 5.8], "r²SCAN+rVV10": [0.47, 1.23, -0.3, 2.0, 3.6], "optB88-vdW": [0.31, 0.86, 3.8, 5.4, 6.5], "RPBE": [0.6, 1.21, 0.0, 2.2, 3.8], "bonds_at_the_saddle": "Si–Cl 2.77 Å", "log10_prefactor": 12.9}, {"step": "SiCl2* + Cl* → SiCl3*", "times": "4", "rev-vdW-DF2": [0.01, 0.16, 10.7, 11.0, 11.2], "r²SCAN+rVV10": [0.1, 0.22, 10.1, 10.5, 10.8], "optB88-vdW": [0.0, 0.18, 10.6, 10.9, 11.1], "RPBE": [-0.01, 0.16, 10.8, 11.1, 11.3], "bonds_at_the_saddle": "Cl–Si 2.56 Å", "log10_prefactor": 12.5}, {"step": "CoSi(s) + Si* → CoSi2(s)", "times": "2", "reaction_energy_eV": {"rev-vdW-DF2": -0.18, "r²SCAN+rVV10": -0.16, "optB88-vdW": -0.19, "RPBE": -0.08}}, {"step": "SiCl3* + H* → SiHCl3*", "times": "4", "note": "Its lowest proposed path had no saddle. Any further barrier is the height of a pose on that path over the lowest one.", "rev-vdW-DF2": [0.87, 0.87, 3.7, 5.5, 6.8], "r²SCAN+rVV10": [1.07, 1.07, 1.6, 3.8, 5.3], "optB88-vdW": [0.74, 0.74, 5.1, 6.6, 7.7], "RPBE": [0.56, 0.56, 7.1, 8.3, 9.1], "log10_prefactor": 13.2}, {"step": "SiHCl3* → SiHCl3(g)", "times": "4", "rev-vdW-DF2": [12.1, 12.7, 13.1], "r²SCAN+rVV10": [0.48, 0.48, 11.6, 12.3, 12.8], "optB88-vdW": [0.53, 0.53, 11.1, 11.9, 12.4], "RPBE": [-0.24, 0.0, 13.0, 13.1, 13.1], "log10_prefactor": 16.5}, {"step": "CN* + H* → HCN*", "times": "2", "rev-vdW-DF2": [-0.37, 0.52, 7.4, 8.3, 9.0], "r²SCAN+rVV10": [-0.22, 0.87, 3.7, 5.3, 6.4], "optB88-vdW": [-0.38, 0.52, 7.4, 8.3, 9.0], "RPBE": [-0.41, 0.55, 7.1, 8.1, 8.8], "bonds_at_the_saddle": "C–H 1.75 Å", "log10_prefactor": 12.9}, {"step": "HCN* → HCN(g)", "times": "2", "values": "as above"}, {"step": "CH* + H* → CH2*", "values": "as above"}, {"step": "CH2* + CH* → CH2CH*", "values": "as above"}, {"step": "CH2CH* → C2H2* + H*", "values": "as above"}, {"step": "C2H2* → C2H2(g)", "values": "as above"}, {"step": "2 H* → H2*", "times": "3", "values": "as above"}, {"step": "H2* → H2(g)", "times": "3", "values": "as above"}]}]}, "competing_reactions": {"fastest_steps_of_each_reactant_and_ligand": {"Co(Me-amd)2*": [{"step": "Co(Me-amd)2* → Co(Me-amd)* + Me-amd*", "values": "as above"}, {"step": "Co(Me-amd)2* → Co(CH3NC(CH3)NCH2)(Me-amd)* + H*", "rev-vdW-DF2": [-0.41, 0.98, 3.7, 5.3, 6.5], "r²SCAN+rVV10": [-0.5, 0.92, 4.4, 5.9, 7.0], "optB88-vdW": [-0.39, 1.15, 1.9, 3.9, 5.3], "RPBE": [-0.8, 1.04, 3.1, 4.8, 6.1], "bonds_at_the_saddle": "C–H 1.47 Å", "log10_prefactor": 14.0}, {"step": "Co(Me-amd)2* + H* → Co(Me-amd)* + HMe-amd*", "note": "Its top is the highest of several saddles.", "rev-vdW-DF2": [-2.24, 1.08, 2.1, 4.1, 5.5], "r²SCAN+rVV10": [-2.14, 1.28, 0.0, 2.3, 4.0], "optB88-vdW": [-2.19, 1.12, 1.7, 3.7, 5.2], "RPBE": [-2.82, 1.01, 2.8, 4.7, 6.0], "bonds_at_the_saddle": "Co–N 1.92 Å, N–H 1.41 Å", "log10_prefactor": 13.6}, {"step": "Co(Me-amd)2* → Co(Me-amd)2(g)", "rev-vdW-DF2": [3.51, 3.51, -11.8, -5.4, -1.0], "r²SCAN+rVV10": [3.77, 3.77, -14.6, -7.7, -2.9], "optB88-vdW": [3.5, 3.5, -11.7, -5.3, -0.9], "RPBE": [0.51, 0.51, 13.0, 13.1, 13.1], "log10_prefactor": 25.5}], "SiH2Cl2*": [{"step": "SiH2Cl2* → SiHCl2* + H*", "rev-vdW-DF2": [-0.88, 0.0, 13.0, 12.9, 12.8], "r²SCAN+rVV10": [-1.17, 0.0, 13.0, 13.1, 13.1], "optB88-vdW": [-0.73, 0.0, 12.6, 12.6, 12.5], "RPBE": [-0.7, 0.01, 12.3, 12.2, 12.2], "bonds_at_the_saddle": "Si–H 1.56 Å", "log10_prefactor": 12.9}, {"step": "SiH2Cl2* → SiH2Cl2(g)", "rev-vdW-DF2": [12.0, 12.6, 13.0], "r²SCAN+rVV10": [0.48, 0.48, 11.5, 12.2, 12.6], "optB88-vdW": [0.5, 0.5, 11.2, 11.9, 12.4], "RPBE": [-0.17, 0.0, 13.0, 13.1, 13.1], "log10_prefactor": 16.4}, {"step": "SiH2Cl2* → SiH2Cl* + Cl*", "rev-vdW-DF2": [-0.94, 7.6, 8.4, 8.9], "r²SCAN+rVV10": [-1.22, 0.45, 7.4, 8.2, 8.8], "optB88-vdW": [-0.8, 0.48, 7.1, 7.9, 8.5], "RPBE": [-0.64, 0.73, 4.4, 5.7, 6.7], "bonds_at_the_saddle": "Cl–Si 2.20 Å", "log10_prefactor": 12.1}], "Me-amd*": [{"step": "Me-amd* → CH3CNCH3* + CH3N*", "values": "as above"}, {"step": "Me-amd* → CH3NC(CH3)NCH2* + H*", "rev-vdW-DF2": [-0.16, 0.96, 3.7, 5.2, 6.3], "r²SCAN+rVV10": [-0.31, 0.91, 4.3, 5.7, 6.7], "optB88-vdW": [-0.14, 1.04, 2.9, 4.6, 5.7], "RPBE": [-0.05, 1.08, 2.5, 4.2, 5.4], "bonds_at_the_saddle": "C–H 1.56 Å", "log10_prefactor": 13.7}]}, "the_precursor_alone": {"about": "One dose and purge of the precursor on the clean face at 400 °C, in rev-vdW-DF2's simulation.", "gases_given_off_less_taken_up_per_nm2": {"H2(g)": 21, "HCN(g)": 10, "C2H2(g)": 4.0, "Co(Me-amd)2(g)": -3.6, "CH3CHNCH3(g)": 0.11}, "left_on_each_nm2": {"Si*": 5.1, "CHCN*": 4.1, "Co*": 4.0, "C2*": 1.1, "N*": 0.065}, "one_of_its_routes": "Co(Me-amd)2(g) → Co* + C2H2(g) + 2 CHCN* + 2 HCN(g) + 6 H2(g)", "steps": [{"step": "Co(Me-amd)2(g) → Co(Me-amd)2*", "values": "as above"}, {"step": "Co(Me-amd)2* → Co(Me-amd)* + Me-amd*", "values": "as above"}, {"step": "Co(Me-amd)* → Co(CH3NC(CH3)NCH2)* + H*", "values": "as above"}, {"step": "Co(CH3NC(CH3)NCH2)* → Co* + CH3NC(CH3)NCH2*", "values": "as above"}, {"step": "CH3NC(CH3)NCH2* → CH3NC(CH3)NCH* + H*", "values": "as above"}, {"step": "Me-amd* → CH3CNCH3* + CH3N*", "values": "as above"}, {"step": "CH3NC(CH3)NCH* → CH3CNCH* + CH3N*", "values": "as above"}, {"step": "CH3CNCH3* → CH3CNCH2* + H*", "values": "as above"}, {"step": "CH3CNCH2* → CH3CNCH* + H*", "values": "as above"}, {"step": "CH3CNCH* → CH2CNCH* + H*", "times": "2", "values": "as above"}, {"step": "CH2CNCH* → CH2CN* + CH*", "times": "2", "values": "as above"}, {"step": "CH2CN* → CHCN* + H*", "times": "2", "values": "as above"}, {"step": "CH3N* → CH2N* + H*", "times": "2", "values": "as above"}, {"step": "CH2N* → HCN* + H*", "times": "2", "values": "as above"}, {"step": "HCN* → HCN(g)", "times": "2", "values": "as above"}, {"step": "2 CH* → C2H2*", "rev-vdW-DF2": [-0.26, 1.56, -3.1, -0.2, 1.8], "r²SCAN+rVV10": [-0.06, 1.95, -7.2, -3.6, -1.1], "optB88-vdW": [-0.27, 1.45, -2.0, 0.7, 2.6], "RPBE": [-0.19, 1.65, -4.1, -1.0, 1.1], "bonds_at_the_saddle": "C–C 2.54 Å", "log10_prefactor": 13.5}, {"step": "C2H2* → C2H2(g)", "values": "as above"}, {"step": "2 H* → H2*", "times": "6", "values": "as above"}, {"step": "H2* → H2(g)", "times": "6", "values": "as above"}]}, "by_thermodynamics": {"about": "Each reactant's most favourable overall reaction by itself or with the film, whatever its rate, among the calculated solids and this network's gases, by rev-vdW-DF2's free energy at 300 °C.", "Co(Me-amd)2": {"reaction": "12 CoSi2(s) + Co(Me-amd)2(g) → Si3N4(s) + 13 CoSi(s) + 8 SiC(s) + 9 H2(g)", "electronic energy, and free energy at 200, 300 and 400 °C with each gas at 1 bar, in eV": {"rev-vdW-DF2": [-10.96, -15.92, -16.57, -17.21], "r²SCAN+rVV10": [-11.09, -16.06, -16.7, -17.34], "optB88-vdW": [-11.5, -16.46, -17.11, -17.75], "RPBE": [-7.06, -12.03, -12.67, -13.31]}, "agreement": "The functionals agree on the sign at 300 °C, where they differ by up to 4.44 eV, or 28% of its mean size."}, "SiH2Cl2": {"reaction": "SiH2Cl2(g) → 1/2 Si(s) + 1/2 SiCl4(g) + H2(g)", "electronic energy, and free energy at 200, 300 and 400 °C with each gas at 1 bar, in eV": {"rev-vdW-DF2": [-0.11, -0.29, -0.31, -0.35], "r²SCAN+rVV10": [-0.09, -0.27, -0.3, -0.33], "optB88-vdW": [-0.08, -0.26, -0.29, -0.32], "RPBE": [0.05, -0.13, -0.16, -0.19]}, "agreement": "The functionals agree on the sign at 300 °C, where they differ by up to 0.15 eV, or 57% of its mean size."}}, "decomposition_in_the_gas": {"method": "Single points in Gaussian bases in our DFT code, on PBE0-D3(BJ) structures, for the single steps that a search with the learned potential OrbMol-v2 found likeliest. Saddles have transition-state theory's rates, and bonds that break without one a ceiling, from rejoining at every collision. The rates are for 10 Pa of the vapour in 100 Pa of N2, and are forward ones alone, so less is lost where the products rejoin. Surfaces, chains and routes of several steps aren't counted, and can be far faster. Against 5 measured rates of silanes' and aluminium alkyls' eliminations at high pressure, the rates were off by a mean factor of 18.1 in ωB97M-V, 19.8 in PBE0-D3(BJ) and 86.0 in r²SCAN-D4. As free-energy barriers, in ωB97M-V, 8 differences between them of over 0.2 eV (0.68 on average) were 29% off, and 100% had the right sign. So ωB97M-V missed our pass mark (tenfold, with differences under 50% off and 85% right in sign). No transition metal's rate was checked, nor the slowing at low pressure. These rates aren't in the simulation.", "Co(Me-amd)2": {"fastest_at_400_°C": "Co(Me-amd)2 → CoH(Me-amd) + CH3NC(CH3)NCH2", "log10 of a ceiling on the calculated channels' forward rate per second at 200, 300 and 400 °C": {"ωB97M-V": [-8.4, -3.3, 0.2], "PBE0-D3(BJ)": [-9.8, -4.4, -0.7], "r²SCAN-D4": [-8.3, -3.6, -0.1], "ωB97M(2)": [-9.2, -4.0, -0.3]}}, "SiH2Cl2": {"fastest_at_400_°C": "SiH2Cl2 → SiHCl + HCl", "log10 of the calculated channels' forward rate per second at 200, 300 and 400 °C": {"ωB97M-V": [-18.9, -13.3, -9.4], "PBE0-D3(BJ)": [-17.4, -12.1, -8.4], "r²SCAN-D4": [-18.2, -12.7, -8.9], "ωB97M(2)": [-19.7, -14.0, -10.0], "CCSD(T)": [-19.3, -13.6, -9.7]}}}}, "simulated_growth": {"about": "Simulated every 25 °C. Growth is the metal's atoms a nm² in the last cycle, and counts from 0.15. It's unlimited, as in chemical vapour deposition, if it's over 30 or if a dose of the precursor by itself still deposits over a quarter as much after 200 to 1,900 s of it, on the shared steps, which lack any traps or routes that this cycle's add. That deposit may then still be changing, by tenfold or more. What one reactant deposits otherwise is named at about that share, and etching is a net loss of the metal. Such rates assume an endless supply of gas. Self-limited growth needn't be saturated, since the cycle may clear the residues that stop a reactant by itself. A window is where growth is self-limited, the metal's share of the deposit is within 9 at.% of the film's, the precursor doesn't go on depositing with its residues, and no foreign solid is named. One is named only if it's favoured at the end of every dose (in unlimited growth, of the precursor's), among the elements and the incomplete set of compounds, nearly all binary, that were calculated. The face also has to hold over one atom a nm² of each of its foreign elements, even if only in whole ligands, so a solid may be favoured within a window too. Of several, the one that gains most for each of its atoms is named, though another may be more stable. Wherever growth passed those tests as self-limited, up to five cycles were also run with the precursor's dose 100 times as long, and likewise with that of any co-reactant with Al or Zn. The precursor's part of a deposit is its metal, and that co-reactant's is all the rest. Unless that part was then under 4.5 atoms a nm², or under 7.5 times the usual growth, whole runs followed with the dose 10 and 100 times as long, and one that swings gives its mean. A rise from one length to the next is steep if each usual dose's length adds over 0.15 atoms a nm², and over a quarter of the usual growth. Growth doesn't count as self-limited where that part passes 45 atoms a nm² (80 for the precursor on a metal, with a co-reactant of Si or B, or with one of Al or Zn where the precursor alone deposits under 0.15) with or after a steep rise, even if it then levels off. Where the hundredfold dose gave under 45, but over 13.5 and over 22.5 times the usual growth, a dose 1,000 times as long was run too, which counts only if its own rise is steep. All those runs start from the clean face, which a longer dose can poison sooner, so a rise can be missed. The amounts are given up to 400 °C, and not for the further runs. All four functionals put every checked deposition from a halide, a carbonyl or RuO4 too far uphill, by about half of its enthalpy's mean size, so a lack of growth, or etching, may be false even where they agree.", "doubt": "The precursor's carbon has no sink in the model's main runs, so any that stays shuts the face, and limits the growth by assumption. A lack of deposition by the precursor alone, or a window's upper end, is therefore no sign that it's stable. In the other limit, if its carbon can also become graphite with no barrier, which may be too easy, the precursor alone first goes on depositing at 350 °C in rev-vdW-DF2. Only bare C atoms and chains become graphite, so any other fragments can jam the face, and delay that by over 100 K. Each functional takes free Co(Me-amd)2 at its own lowest spin, with 1 unpaired electron in rev-vdW-DF2, but 3 in r²SCAN+rVV10. On the face they all began from rev-vdW-DF2's spin, so one that favours another may bind it too weakly, by up to several tenths of an eV. Near or below the simulated amounts of SiCl*, DFT's layers rebuild the face or react, so their saturation is unsure, and a real face may go on reacting. Whether rev-vdW-DF2 has a window rests on which adsorbates are assumed to crowd each other.", "rev-vdW-DF2": {"outcomes": {"50 to 200 °C": "no growth of CoSi2, with solid C favoured", "225 to 625 °C": "self-limited growth, with solid C favoured", "650 °C": "self-limited growth"}, "°C": [100, 150, 200, 250, 300, 350, 400], "Co in a cycle": [0.017, 0.013, 0.016, 1.2, 2.3, 1.4, 1.6], "Si in a cycle": [0.034, 0.026, 0.032, 2.4, 4.5, 2.7, 2.9], "Co from the precursor alone, with no sink for its carbon": [0, 0, 0, 0, 0, 0.021, 0], "Co from the precursor alone, if its residues can form solids, and its carbon graphite, with no barrier": [0, 0, 0, 0, 0, 2.0, 3.4], "still_changing_in_the_last_cycle": "50 and 125 to 200 °C", "C left in broken ligands by its first dose": [22, 21, 23, 23, 23, 22, 10], "at_200_°C_where_the_cycles_give_no_growth": {"left_on_each_nm2": {"SiCl*": 7.2, "CHCN*": 5.5, "Co*": 0.57, "Si*": 0.5}, "most_limiting_step": "SiH2Cl2* → SiHCl2* + H*, in the dose and purge of SiH2Cl2. Its barrier on the bare face is 0.00 eV. Made ten times faster both ways, it raises the growth a few cycles later from 0.015 to 0.032, the most of 27 tried that pile up no residue. Over the last 20 of 200 more cycles the mean growth is 0.018 with that haste, and 0.011 without."}}, "r²SCAN+rVV10": {"outcomes": {"50 °C": "no growth of CoSi2, with solid Si3N4 favoured", "75 to 325 °C": "no growth of CoSi2, with solid C favoured", "350 to 650 °C": "self-limited growth, with solid C favoured"}, "°C": [100, 150, 200, 250, 300, 350, 400], "Co in a cycle": [0, 0.015, 0, 0, 0.013, 0.4, 0.78], "Si in a cycle": [0, 0.03, 0, 0.0055, 0.026, 0.81, 1.6], "Co from the precursor alone, with no sink for its carbon": [0, 0.0098, 0, 0, 0, 0, 0], "Co from the precursor alone, if its residues can form solids, and its carbon graphite, with no barrier": [0, 0.0098, 0, 0, 0, 0, 0.0099], "still_changing_in_the_last_cycle": "150 and 250 °C", "earlier_cycles_that_did_grow_where_the_last_doesn't,_if_ten_or_more": {"325 °C": 12}, "C left in broken ligands by its first dose": [26, 24, 21, 24, 22, 20, 17], "at_325_°C_where_the_cycles_give_no_growth": {"left_on_each_nm2": {"SiCl*": 6.5, "CHCN*": 4.3, "Si*": 2.0, "C2H2*": 0.53}, "most_limiting_step": "CN* + H* → HCN*, in the dose and purge of SiH2Cl2. Its barrier on the bare face is 0.87 eV. Made ten times faster both ways, it raises the growth a few cycles later from 0.14 to 0.34, the most of 38 tried that pile up no residue. Over the last 20 of 200 more cycles the mean growth is 0.36 with that haste, and 0.14 without."}}, "optB88-vdW": {"outcomes": {"50 to 175 °C": "no growth of CoSi2, with solid C favoured", "200 to 425 °C": "self-limited growth, with solid C favoured", "450 to 475 °C": "self-limited growth, with solid C favoured; a dose converts or removes nearly all of the main solid within reach, so the amounts may depend on that assumed depth", "500 °C": "self-limited growth, with solid C favoured", "525 to 650 °C": "self-limited growth"}, "°C": [100, 150, 200, 250, 300, 350, 400], "Co in a cycle": [0, 0.012, 0.17, 3.5, 3.1, 2.0, 3.3], "Si in a cycle": [0, 0.024, 0.35, 7.1, 6.2, 4.1, 6.5], "Co from the precursor alone, with no sink for its carbon": [0.0058, 0.022, 0, 0, 0, 0.015, 0], "Co from the precursor alone, if its residues can form solids, and its carbon graphite, with no barrier": [0.0058, 0.022, 0, 0, 0.0051, 3.0, 5.6], "still_changing_in_the_last_cycle": "100 and 150 °C", "C left in broken ligands by its first dose": [23, 22, 20, 22, 23, 18, 6.2], "at_175_°C_where_the_cycles_give_no_growth": {"left_on_each_nm2": {"SiCl*": 6.0, "CHCN*": 5.5, "Si*": 2.9, "CH2*": 0.11}, "most_limiting_step": "SiCl2* → SiCl2(g), in the dose and purge of SiH2Cl2. Its barrier on the bare face is 2.15 eV. Made ten times faster both ways, it raises the growth a few cycles later from 0.0088 to 0.019, the most of 28 tried that pile up no residue. Over the last 20 of 200 more cycles the mean growth is 0.023 with that haste, and 0.0085 without."}}, "RPBE": {"outcomes": {"50 to 650 °C": "no growth of CoSi2"}, "°C": [100, 150, 200, 250, 300, 350, 400], "Co in a cycle": [0, 0, 0, 0, 0, 0, 0], "Si in a cycle": [0, 0, 0, 0, 0, 0, 0], "Co from the precursor alone, with no sink for its carbon": [0, 0, 0, 0, 0, 0, "etches all within reach"], "Co from the precursor alone, if its residues can form solids, and its carbon graphite, with no barrier": [0, 0, 0, 0, 0, 0, 0], "still_changing_in_the_last_cycle": "525 to 575 and 650 °C", "C left in broken ligands by its first dose": [0, 0, 0, 0, 0, 0, 0], "at_400_°C_where_the_cycles_give_no_growth": {"left_on_each_nm2": {"Si*": 11, "Co*": 4.5}, "most_limiting_step": "Cl* + H* → HCl*, in the dose and purge of SiH2Cl2. Its barrier on the bare face is 1.01 eV. Made ten times faster both ways, it raises the growth a few cycles later from 0.00026 to 0.0024, the most of 11 tried that pile up no residue. Over the last 20 of 200 more cycles the mean growth is 0.0029 with that haste, and 0.0003 without."}}, "rev-vdW-DF2, if every adsorbate crowds every other": {"50 °C": "no growth of CoSi2, with solid Si3N4 favoured", "75 to 150 °C": "no growth of CoSi2, with solid C favoured", "175 to 250 °C": "no growth of CoSi2", "275 to 400 °C": "self-limited growth", "425 to 525 °C": "self-limited growth; a dose converts or removes nearly all of the main solid within reach, so the amounts may depend on that assumed depth", "550 to 575 °C": "self-limited growth", "600 to 650 °C": "no growth of CoSi2"}, "rev-vdW-DF2, if a metal atom can join or leave the film with one halogen, as at a kink": {"50 to 200 °C": "no growth of CoSi2, with solid C favoured", "225 to 625 °C": "self-limited growth, with solid C favoured", "650 °C": "self-limited growth"}}, "one_simulated_cycle": {"about": "Cycle 18 of rev-vdW-DF2's simulation at 325 °C, on each nm². Only the largest amounts are given.", "doses": [{"dose": "Co(Me-amd)2", "gases_given_off_less_taken_up": {"H2(g)": 8.8, "HCN(g)": 3.2, "C2H2(g)": 1.8, "Co(Me-amd)2(g)": -1.6, "CH3CHNCH3(g)": 0.24, "SiCl2(g)": 0.051}, "left_after_its_purge": {"SiCl*": 6.7, "Co*": 3.7, "C2*": 3.0, "CHCN*": 2.9, "Si*": 0.88}, "change_in_solids": {"CoSi(s)": 2.4, "CoSi2(s)": -1.1}}, {"dose": "SiH2Cl2", "gases_given_off_less_taken_up": {"SiH2Cl2(g)": -3600, "H2(g)": 3600, "SiCl2(g)": 3600, "SiHCl3(g)": 5.3, "HCN(g)": 2.9, "C2H2(g)": 1.1, "HCl(g)": 0.82}, "left_after_its_purge": {"SiCl*": 6.8, "Co*": 3.4, "C2*": 3.0, "Si*": 1.0, "C2H2*": 0.32}, "change_in_solids": {"CoSi2(s)": 2.6, "CoSi(s)": -2.3}}]}, "simulated_window_up_to_400_°C": {"rev-vdW-DF2": "none", "r²SCAN+rVV10": "none", "optB88-vdW": "none", "RPBE": "none", "agreement": "No functional has one.", "rev-vdW-DF2, if every adsorbate crowds every other": "275 to 400 °C", "rev-vdW-DF2, if a metal atom can join or leave the film with one halogen, as at a kink": "none", "self-limited growth, without the window's other conditions": {"rev-vdW-DF2": "225 to 400 °C", "r²SCAN+rVV10": "350 to 400 °C", "optB88-vdW": "200 to 400 °C", "RPBE": "none"}}}